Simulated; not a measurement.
{"formula": "Al5As3Se3", "space_group": "Pmm2", "property": "refractive index and optical absorption", "method": {"name": "r²SCAN by independent particles, moved to HSE06's gap, without excitons, local fields, phonons or spin–orbit coupling", "program": "dft", "known_error": "In our tests on 54 crystals with direct gaps over 1.2 eV, it missed the refractive index measured below the gap by 3% on average, while Abbe numbers were about a quarter too high, and absorption near the edge was often only half the measured."}, "notes": ["The onsets share the error of HSE06's gap. In our tests on 150 semiconductors to which it gave 1 to 4 eV, HSE06 missed the measured gap by 0.3 eV on average, and was up to about 1 eV too narrow in ionic ones.", "The remaining notes are on the crystal's structure and ground state.", "The gap in r²SCAN is typically 20 to 30% too narrow, by our tests."], "caution": "Some of these results are doubtful; see the notes after them.", "structure": {"cell": {"a": 3.951, "b": 11.841, "c": 5.663}, "sites": [["Al", "1a", 0, 0, 0], ["Al", "2g", 0, 0.3418, 0.01], ["Al", "2h", 0.5, 0.1692, 0.5038], ["As", "1c", 0.5, 0, 0.255], ["As", "2g", 0, 0.1722, 0.7573], ["Se", "1b", 0, 0.5, 0.768], ["Se", "2h", 0.5, 0.3404, 0.2706]], "relaxed_in": "r²SCAN", "starting_structure": "a calculated one, made by putting other elements into a structure from the Materials Project or the Crystallography Open Database and relaxing it with the learned potential PET-OMat"}, "values": {"refractive_index_at_long_wavelengths": 2.57, "electronic_permittivity": 6.61, "refractive_index_at_589_nm": 2.74, "refractive_index_at_589_nm_by_polarisation": {"along a": 2.73, "along b": 2.75, "along c": 2.75}, "birefringence_at_long_wavelengths": 0.021, "birefringence_at_589_nm": 0.02, "abbe_number": null, "onset_of_direct_absorption_at_1_per_μm_eV": 3.13, "onset_above_band_gap_eV": 1.05, "onset_of_direct_absorption_at_10_per_μm_eV": 3.89, "direct_absorption_at_589_nm_per_μm": 0.0086, "efficiency_of_an_ideal_solar_cell_0.5_μm_thick_by_direct_absorption_percent": 3.9}, "ground_state": {"method": "r²SCAN", "program": "dft", "energy_above_hull_meV_per_atom": 6, "magnetic_order": "none"}, "notes_on_the_results": {"notes": ["Every transition is moved up by 0.41 eV, which makes the least direct gap 2.07 eV, as in HSE06. That is also its band gap.", "The transition across r²SCAN's least direct gap, at Γ, is weak: its Kane energy 2|p|²/m is 0.02 eV, as a mean over polarisations (0.05 along a, 0.00 along b and 0.00 along c). The first transition at that point whose mean Kane energy is 1 eV or more lies 0.96 eV higher.", "Direct absorption that is under 1 per μm, but can still matter in a thick piece, begins at the least direct gap of 2.07 eV.", "Some polarisation reaches 1 per μm at 2.87 eV, and at 3.27 eV all of them do, a spread of 0.40 eV. By axis, it is first reached at 2.87 eV along a, 3.27 eV along b and 3.25 eV along c. In between, the strongest absorption falls back to 0.90 per μm, at 2.99 eV.", "Up to 9 eV, the mean ε₂, smoothed, has a peak of 18 at 5.5 eV.", "Light of 589 nm lies above the direct gap, so the index there is the real part of a complex one, which we haven't tested and which can change fast with the wavelength. The mean index rises by 0.1462 from 656 to 486 nm, for an Abbe number of 11.9, which doesn't count, since the crystal absorbs at or near those wavelengths.", "Sunlight (AM1.5G) offers 13.0 mA/cm² above the band gap of 2.07 eV, of which a film 500 nm thick on a mirror, with no reflection at its front, absorbs 2.4. With only the radiative loss of a perfect absorber with that gap, a film's efficiency would be 3.9%."]}, "run_times": {"this_property": ["HSE06 single point with band energies (11 atoms, 32 k-points, bands at 5 k-points): 23 s on 16 vCPUs (AMD EPYC).", "r²SCAN single point with independent-particle optics, 2 runs (11 atoms, 64 k-points): 23 s (1 k-point for the optics, 20 empty bands) and 2.7 min (49 empty bands) on 4 vCPUs (AMD EPYC).", "Together these used 19 vCPU-minutes."]}}